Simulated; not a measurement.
{"formula": "Ba2Cu4SnSb3", "space_group": "P-4m2", "property": "Mössbauer parameters", "of": {"nucleus": "119Sn"}, "method": {"name": "r²SCAN", "program": "dft", "known_error": "In our tests its isomer shifts missed 27 measured ones by 0.12 mm/s on average, and its splittings were typically a quarter off, and too large for tin(II)."}, "notes": ["The parameters are for atoms at rest. Velocities are for the γ ray of 23.87 keV. The splitting has the sign of eQVzz, for the excited level's tabulated quadrupole moment Q of −132 mb (Stone, IAEA, INDC(NDS)-0833, 2021).", "The isomer shift is against CaSnO₃ or SnO₂, from the density at the nucleus by a straight line that is fitted to the measured shifts of 27 sites. How well it ranks similar crystals hasn't been tested.", "Spin–orbit coupling is left out, which can move the gradients at and beside Sn and Sb. In our tests it moved some heavy elements' by next to nothing, and Bi's in Bi₂Se₃ by over half.", "The remaining notes are on the crystal's structure and ground state.", "r²SCAN puts grey tin, the reference for Sn, about 0.1 eV per atom too far below white tin, the metal (against the real difference in Mehl et al., arXiv:2010.07168). So a metal's formation energy can be about 0.1 eV too high for each Sn atom, as our fit to measured intermetallics also finds, with a wide scatter. That changes its energy above the hull only where elemental Sn is a competing phase."], "structure": {"cell": {"a": 4.655, "c": 10.863}, "sites": [["Ba", "2g", 0, 0.5, 0.2376], ["Cu", "1a", 0, 0, 0], ["Cu", "1b", 0.5, 0.5, 0], ["Cu", "2g", 0, 0.5, 0.6305], ["Sn", "1c", 0.5, 0.5, 0.5], ["Sb", "1d", 0, 0, 0.5], ["Sb", "2g", 0, 0.5, 0.875]], "relaxed_in": "r²SCAN", "starting_structure": "a calculated one from the Alexandria database"}, "values": {"sites": {"Sn": {"isomer_shift_mm_per_s": 2.33, "quadrupole_splitting_mm_per_s": 2.2, "Vzz_1e21_V_per_m2": -26.6, "asymmetry": 0, "Vzz_axis": "along c"}}}, "ground_state": {"method": "r²SCAN", "program": "dft", "energy_above_hull_meV_per_atom": 5, "magnetic_order": "none"}, "notes_on_the_results": {"notes": ["By Löwdin's projections, Sn's valence shell holds 1.58 s and 2.82 p electrons, of which the p orbital along the axis of Vzz holds 1.17 electrons, and the two across it 0.82 each on average. These counts move charge from anions to cations, so they compare only between sites with like neighbours, and to about 0.03 electron. In our tests such counts followed large changes of a gradient, but not always those of about 10%. In a few test crystals an s electron was worth about +3.6 mm/s of shift, and a p electron −0.4."]}, "run_times": {"this_property": ["r²SCAN single point with electric field gradients (10 atoms, 1,620 k-points): 31 s on 16 vCPUs (AMD EPYC).", "r²SCAN single point with electric field gradients (10 atoms, 784 k-points): 66 s on 4 vCPUs (AMD EPYC).", "r²SCAN single point (10 atoms, 384 k-points): 54 s on 4 vCPUs (AMD EPYC).", "Together these used 16 vCPU-minutes."]}}